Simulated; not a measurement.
{"formula": "Mg2IrSn", "space_group": "P6_3/mmc", "property": "relaxed structure and formation energy", "method": {"name": "r²SCAN", "program": "our DFT code", "known_error": "On alloys and other crystals with few anions or none in our tests, it missed measured formation enthalpies by 0.05 eV per atom and volumes by 1.5% on average. Its competing phases and elements may have used one too. Put on one zero, their energies agreed within 0.13 meV per atom in nine of ten, but about one magnetic run in fifty ended in another state."}, "notes": ["A learned potential took the relaxation's first steps, and DFT finished it. No distortion of lower symmetry was looked for, except any that an order of spins or orbitals brings, so the crystal may be unstable against one.", "The values with spin–orbit coupling rest on a further run, with no atom moved. All the others leave it out. In our tests on six compounds, our DFT code and VASP differed by 0.01 eV per atom on average in the coupling's effect on the formation energy.", "The hull is built from a list of measured and predicted phases of these elements, in the same method. Most of those were relaxed by a learned potential and then loosely by DFT, which in a few left the potential's cell as it was.", "In our tests the cohesive energies of 22 transition metals missed by 0.4 eV per atom on average, and a compound carries its elements' errors in proportion.", "The states at the Fermi level are averaged over about 0.1 eV.", "The formation energy is relative to hcp Mg, fcc Ir and grey Sn.", "Our list of phases has no other structure of this formula, so none was compared.", "r²SCAN puts grey tin, the reference for Sn, about 0.1 eV per atom too far below white tin, the metal (against the real difference in Mehl et al., arXiv:2010.07168). So a metal's formation energy can be about 0.1 eV too high for each Sn atom, as our fit to measured intermetallics also finds, with a wide scatter. That changes its energy above the hull only where elemental Sn is a competing phase."], "values": {"formation_energy_eV_per_atom": -0.452, "energy_above_hull_meV_per_atom": 0, "cohesive_energy_eV_per_atom": 3.9, "band_gap_eV": 0.0, "states_at_fermi_level_per_eV_per_atom": 0.37, "unenhanced_sommerfeld_coefficient_mJ_per_K2_per_mol_of_atoms": 0.88, "density_g_per_cm3": 7.79, "volume_Å3_per_atom": 19.17, "magnetic_order": "none", "formation_energy_with_spin_orbit_eV_per_atom": -0.441, "band_gap_with_spin_orbit_eV": 0.0, "states_at_fermi_level_with_spin_orbit_per_eV_per_atom": 0.39, "dimensions_of_bonding": 3, "is_polar": false, "nearest_neighbours_Å": {"Ir–Sn": 2.62, "Mg–Ir": 2.81}, "neighbours": {"Mg": "4 Ir (1 at 2.81 and 3 at 3.02 Å), 4 Mg (3 at 2.93 and 1 at 3.00 Å) and 3 Sn at 3.02 Å", "Ir": "3 Sn at 2.62 Å and 8 Mg (2 at 2.81 and 6 at 3.02 Å)", "Sn": "3 Ir at 2.62 Å and 6 Mg at 3.02 Å"}, "lowest_mixture_of_other_formulas": [{"formula": "MgIrSn", "space_group": "F-43m", "share_of_atoms": 0.562, "formation_energy_eV_per_atom": -0.396, "structure_is_from": "OQMD"}, {"formula": "Mg3Ir", "space_group": "P6_3cm", "share_of_atoms": 0.25, "formation_energy_eV_per_atom": -0.35, "structure_is_from": "the Materials Project"}, {"formula": "Mg2Sn", "space_group": "Fm-3m", "share_of_atoms": 0.188, "formation_energy_eV_per_atom": -0.26, "structure_is_from": "the Materials Project"}], "energy_above_that_mixture_meV_per_atom": -93}, "structure": {"cell": {"a": 4.533, "c": 8.618}, "sites": [["Mg", "4f", "1/3", "2/3", 0.576], ["Ir", "2c", "1/3", "2/3", 0.25], ["Sn", "2b", 0, 0, 0.25]], "relaxed_in": "r²SCAN", "before_relaxation": {"source": "a calculated one from the Open Quantum Materials Database", "space_group": "P6_3/mmc", "cell": {"a": 4.573, "c": 8.612}, "sites": [["Mg", "4f", "1/3", "2/3", 0.5749], ["Ir", "2c", "1/3", "2/3", 0.25], ["Sn", "2b", 0, 0, 0.25]]}}, "notes_on_the_results": {"notes": ["The relaxed crystal is itself among the listed phases, one from OQMD.", "No moments survive from a start with parallel spins."]}, "run_times": {"relaxation_and_ground_state": ["The learned potential PET-MAD, first guess at the structure, which DFT may not use (8 atoms): 15 s on 4 vCPUs (AMD EPYC).", "Our DFT code, r²SCAN single point, 4 runs (8 atoms): from 5 s (75 k-points, spin-polarised) to 23 s (726 k-points) on 4 vCPUs (AMD EPYC), summing to 47 s.", "Our DFT code, r²SCAN relaxation (8 atoms, 320 k-points, 6 steps): 16 s on 4 vCPUs (AMD EPYC).", "Our DFT code, r²SCAN relaxation (8 atoms, 726 k-points, 5 steps): 11 s on 16 vCPUs (AMD EPYC).", "Our DFT code, r²SCAN single point with band energies (8 atoms, 405 k-points, bands at 147 k-points): 20 s on 4 vCPUs (AMD EPYC).", "Our DFT code, r²SCAN single point with density of states (8 atoms, 196 k-points, 1,568-point k-mesh for the density of states): 24 s on 4 vCPUs (AMD EPYC).", "Our DFT code, r²SCAN+SOC single point with density of states (8 atoms, 196 k-points, 1,568-point k-mesh for the density of states): 21 s on 16 vCPUs (AMD EPYC).", "Together these used 17 vCPU-minutes."]}}